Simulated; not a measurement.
{"formula": "Er2S3", "space_group": "P2_1/m", "property": "relaxed structure and ground state", "method": {"name": "r²SCAN0", "program": "our DFT code", "in_general": "The crystal is relaxed with density functional theory in our DFT code, a plane-wave PAW code, using r²SCAN0, a hybrid of r²SCAN with a quarter of exact exchange, with spin. DFT starts from a learned potential's guess (PET-MAD or PET-OMat) where that lies near the starting structure, and from the starting structure too where the guess goes far. A few collinear magnetic orders are tried wherever a moment survives, and the relaxation keeps the starting symmetry unless such an order lowers it. All this is at 0 K, for perfectly ordered crystals, without zero-point energy, spin–orbit coupling, a Hubbard U or long-range dispersion forces. Here r²SCAN relaxes each crystal first and searches its magnetic orders. r²SCAN0 then relaxes it again on a coarser k-mesh, and its energy is corrected to the usual mesh by the change that r²SCAN shows between the two. In HSE06, where we tested it, that leaves an error of about 2 meV per atom in an insulator, and up to 20 in a metal. Where both functionals give a crystal no moments and a gap of over 0.15 eV, and r²SCAN shows that the coarser mesh displaces its structure, that is corrected in the same way.", "caveats": ["r²SCAN0 is meant for wide gaps. In our tests, those that it put under 5 eV were 0.8 eV too wide on average.", "Holding 4f in the core can leave false steps in formation energy against La and Lu, which keep it in the valence. We haven't measured them in r²SCAN0. A frozen 4f shell overstates the lanthanides' contraction. In our r²SCAN tests against measured cells, insulators' volumes were typically 2% too large with Pr or Nd and 1 to 2% too small with Dy to Tm, against 0.5% too large with Y, La or Lu.", "Our PAW files hold the 4f electrons of Er in the core, as those of a trivalent ion, so its 4f moments and levels are left out unless a method treats that shell by name."]}, "notes": ["Er is calculated as trivalent, with its 4f electrons held in the core, so their moment and levels are left out. Its PAW file is pslibrary's, regenerated by Quantum ESPRESSO 7.5's atomic code with an added f projector that was set by agreement with VASP.", "Holding 4f in the core can leave false steps in formation energy against La and Lu, which keep it in the valence. We haven't measured them in r²SCAN0. A frozen 4f shell overstates the lanthanides' contraction. In our r²SCAN tests against measured cells, insulators' volumes were typically 2% too large with Pr or Nd and 1 to 2% too small with Dy to Tm, against 0.5% too large with Y, La or Lu."], "values": {"volume_Å3_per_atom": 22.98, "density_g_per_cm3": 6.22, "formation_energy_eV_per_atom": -2.49, "band_gap_eV": 3.23, "least_direct_gap_eV": 3.23, "magnetic_order_without_4f_moments": "none"}, "structure": {"cell": {"a": 10.061, "b": 3.972, "c": 17.45, "beta": 98.65}, "sites": [["Er", "2e", 0.0126, 0.25, 0.1005], ["Er", "2e", 0.3111, 0.25, 0.4797], ["Er", "2e", 0.3127, 0.25, 0.7794], ["Er", "2e", 0.3757, 0.25, 0.07], ["Er", "2e", 0.6701, 0.25, 0.7181], ["Er", "2e", 0.9515, 0.25, 0.3853], ["S", "2e", 0.1327, 0.25, 0.9692], ["S", "2e", 0.1817, 0.25, 0.3189], ["S", "2e", 0.2306, 0.25, 0.6274], ["S", "2e", 0.4481, 0.25, 0.9247], ["S", "2e", 0.4922, 0.25, 0.2319], ["S", "2e", 0.5488, 0.25, 0.5757], ["S", "2e", 0.7901, 0.25, 0.8681], ["S", "2e", 0.8619, 0.25, 0.2173], ["S", "2e", 0.8844, 0.25, 0.5323]], "relaxed_in": "r²SCAN0", "starting_structure": "a measured one from the Crystallography Open Database", "before_relaxation": {"space_group": "P2_1/m", "cell": {"a": 10.072, "b": 3.976, "c": 17.389, "beta": 98.66}, "sites": [["Er", "2e", 0.0132, 0.25, 0.1014], ["Er", "2e", 0.311, 0.25, 0.4794], ["Er", "2e", 0.313, 0.25, 0.7796], ["Er", "2e", 0.3755, 0.25, 0.07], ["Er", "2e", 0.6705, 0.25, 0.7188], ["Er", "2e", 0.9508, 0.25, 0.3849], ["S", "2e", 0.1331, 0.25, 0.9685], ["S", "2e", 0.1795, 0.25, 0.3171], ["S", "2e", 0.2321, 0.25, 0.6269], ["S", "2e", 0.4474, 0.25, 0.9244], ["S", "2e", 0.4925, 0.25, 0.2323], ["S", "2e", 0.5481, 0.25, 0.5762], ["S", "2e", 0.7892, 0.25, 0.8688], ["S", "2e", 0.863, 0.25, 0.2176], ["S", "2e", 0.8847, 0.25, 0.5335]]}}, "measured": ["Measured at an unlisted temperature: a = 10.072 Å, b = 3.976 Å, c = 17.389 Å and β = 98.66° (Journal of Alloys and Compounds 323, 91, 2001; COD 1526828). The relaxed volume is 0.1% larger. In the measured cell, the relaxed fractional coordinates put every atom within 0.04 Å of its measured place."], "notes_on_the_results": {"notes": ["Relaxed Er₂S₃: space group P2_1/m, 30 atoms in the primitive cell, 22.98 Å³ per atom, 6.22 g/cm³", "Neighbours: Er1 and Er3 have 6 S at 2.65 to 2.82 Å [ErS₆ octahedron, angles 77 to 108°]. Er2, Er4 and Er6 have 7 S at 2.65 to 2.93 Å. Er5 has 6 S at 2.60 to 2.79 Å [ErS₆ octahedron, angles 84 to 98°]. S1, S2 and S3 have 4 Er at 2.62 to 2.91 Å. S4 and S6 have 4 Er at 2.60 to 2.74 Å. S5 and S7 have 5 Er at 2.71 to 2.90 Å. S8 has 4 Er (2 at 2.66, 1 at 2.72 and 1 at 2.93 Å). S9 has 5 Er (1 at 2.75, 2 at 2.78 and 2 at 2.83 Å). The shortest Er–Er distance is 3.74 Å.", "Formation energy: −2.490 eV per atom, from hcp Er (space group P6_3/mmc, with weak ferromagnetic 5d moments in r²SCAN0) and orthorhombic S₈ (space group Fddd).", "Magnetism: no moments. Er's 4f moment is left out, since its 4f electrons are held in the core.", "r²SCAN had relaxed the crystal to 23.08 Å³ per atom.", "Band gap (r²SCAN0): 3.23 eV, direct, at Γ. On this structure r²SCAN's gap is 1.81 eV, and direct. r²SCAN0 is meant for wide gaps. In our tests, those that it put under 5 eV were 0.8 eV too wide on average."]}, "run_times": {"this_calculation": ["The learned potential PET-OMat, first guess at the structure, which DFT may not use (30 atoms): 8 s on 4 vCPUs (Intel Xeon).", "Our DFT code, r²SCAN single point, 3 runs (30 atoms): from 12 s (60 k-points) to 28 s (16 k-points, spin-polarised) on 16 vCPUs (AMD EPYC), summing to 56 s.", "Our DFT code, r²SCAN single point (30 atoms, 10 k-points): 15 s on 4 vCPUs (AMD EPYC).", "Our DFT code, r²SCAN relaxation (30 atoms, 16 k-points, 6 steps): 23 s on 16 vCPUs (AMD EPYC).", "Our DFT code, r²SCAN0 relaxation (30 atoms, 10 k-points, 4 steps): 4.7 min on 32 vCPUs (AMD EPYC).", "Our DFT code, r²SCAN single point with band energies, 2 runs (30 atoms, 16 k-points): 9 s (bands at 5 k-points) and 36 s (bands at 52 k-points) on 16 vCPUs.", "Our DFT code, r²SCAN0 single point (30 atoms, 18 k-points): 1.9 min on 32 vCPUs (AMD EPYC).", "Together these used 4.1 vCPU-hours."]}}